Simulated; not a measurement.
{"formula": "AgCuS", "space_group": "Cmcm", "property": "Seebeck coefficient against doping and temperature", "of": {"carriers": "holes"}, "method": {"name": "Boltzmann equation at a constant relaxation time, on HSE06's bands with spin–orbit coupling, as our own script fitted them to its levels and r²SCAN's", "program": "The DFT code and BoltzTraP2 26.3.1", "known_error": "In our tests on 16 doped crystals with gaps under 1 eV in r²SCAN, it missed 66 measured coefficients by 20 μV/K in the median, and nine in ten by under 70. Our checks add no k-points between the lines that a note describes, so a value can occasionally be off by several times what they show, above all where many bands cross near an edge, as in a supercell."}, "notes": ["Each mass is that of one parabolic band with as many holes and the same conductivity or Seebeck coefficient. Those are of the holes alone, and count the undoped crystal's own among them.", "The values without an axis are for grains of all orientations side by side.", "While one sign of carrier conducts, the coefficient depends on how the relaxation time changes with energy, and not on its length. The second set of values has scattering in proportion to the density of states, which in doped crystals missed measurements by more, nearly always falling short, and sometimes had the wrong sign.", "Doping only moves the Fermi level in the static crystal's bands, which is crude at 10²¹ per cm³. Phonon drag and polarons are left out, and whether the crystal can be so doped or so heated isn't calculated.", "The remaining notes are on the crystal's structure and ground state.", "r²SCAN puts Cu's and Ag's filled d levels too high, so such a compound's gap is typically 0.6 to 1.1 eV too narrow, and can close."], "caution": "Some of these results are doubtful; see the notes after them.", "values": {"net_doping_per_cm3": [1e+18, 1e+19, 1e+20, 1e+21], "seebeck_coefficient_microvolt_per_K": {"300 K": [448, 254, 94, 48], "600 K": [549, 353, 176, 86], "900 K": [588, 428, 244, 116]}, "seebeck_coefficient_with_scattering_by_density_of_states_microvolt_per_K": {"300 K": [399, 207, 54, 23], "600 K": [485, 289, 111, 36], "900 K": [515, 345, 160, 56]}, "seebeck_coefficient_by_axis_microvolt_per_K": {"a": {"300 K": [444, 250, 89, 41], "600 K": [539, 343, 165, 74], "900 K": [588, 412, 227, 104]}, "b": {"300 K": [457, 264, 108, 60], "600 K": [575, 380, 205, 103], "900 K": [630, 466, 282, 135]}, "c": {"300 K": [453, 260, 96, 34], "600 K": [543, 346, 162, 58], "900 K": [440, 401, 213, 80]}}, "conductivity_over_relaxation_time_1e18_per_ohm_m_s": {"300 K": [0.053, 0.52, 4.6, 38], "600 K": [0.047, 0.46, 4.3, 38], "900 K": [0.045, 0.43, 4.1, 38]}, "conductivity_over_relaxation_time_by_axis_1e18_per_ohm_m_s": {"a": {"300 K": [0.11, 1.1, 9.1, 59], "600 K": [0.092, 0.91, 8.2, 59], "900 K": [0.082, 0.79, 7.4, 58]}, "b": {"300 K": [0.036, 0.36, 3.5, 49], "600 K": [0.037, 0.37, 3.7, 49], "900 K": [0.041, 0.39, 4.0, 50]}, "c": {"300 K": [0.013, 0.13, 1.2, 6.4], "600 K": [0.012, 0.12, 1.1, 6.3], "900 K": [0.011, 0.099, 0.93, 6.0]}}, "undoped_seebeck_coefficient_microvolt_per_K": {"600 K": null, "900 K": null}, "undoped_seebeck_coefficient_with_scattering_by_density_of_states_microvolt_per_K": {"600 K": null, "900 K": null}, "undoped_seebeck_coefficient_by_axis_microvolt_per_K": {"a": {"600 K": 371, "900 K": 95}, "b": {"600 K": null, "900 K": null}, "c": {"600 K": -783, "900 K": -615}}, "undoped_conductivity_over_relaxation_time_1e18_per_ohm_m_s": {"600 K": 0.00022, "900 K": 0.013}, "undoped_conductivity_over_relaxation_time_by_axis_1e18_per_ohm_m_s": {"a": {"600 K": 0.00029, "900 K": 0.018}, "b": {"600 K": null, "900 K": 0.011}, "c": {"600 K": 0.00018, "900 K": 0.0098}}, "undoped_carriers_of_each_sign_per_cm3": {"600 K": 2200000000000000.0, "900 K": 1.3e+17}, "fermi_level_below_the_valence_band_top_eV": {"300 K": [-0.07, -0.01, 0.1, 0.36], "600 K": [-0.2, -0.08, 0.07, 0.35], "900 K": [-0.35, -0.18, 0.02, 0.33]}, "conductivity_mass_in_electron_masses": {"300 K": [0.53, 0.54, 0.61, 0.74], "600 K": [0.6, 0.61, 0.65, 0.74], "900 K": [0.66, 0.66, 0.68, 0.74]}, "seebeck_mass_in_electron_masses": {"300 K": [0.7, 0.7, 0.72, 1.6], "600 K": [0.77, 0.78, 0.84, 1.5], "900 K": [0.92, 0.93, 1.0, 1.4]}, "highest_power_factor_over_relaxation_time_1e10_W_per_m_K2_s": {"300 K": 8.9, "600 K": 28, "900 K": 51}, "doping_at_that_power_factor_per_cm3": {"300 K": 1e+21, "600 K": 1e+21, "900 K": 1e+21}, "seebeck_coefficient_at_that_power_factor_microvolt_per_K": {"300 K": 48, "600 K": 86, "900 K": 116}, "with_a_coefficient_of_at_least_100_microvolt_per_K": {"highest_power_factor_over_relaxation_time_1e10_W_per_m_K2_s": {"300 K": 4.4, "600 K": 24}, "doping_at_that_power_factor_per_cm3": {"300 K": 5e+19, "600 K": 6e+20}, "seebeck_coefficient_at_that_power_factor_microvolt_per_K": {"300 K": 139, "600 K": 101}}, "gap_of_these_bands_eV": 1.04}, "structure": {"cell": {"a": 3.93, "b": 6.767, "c": 8.273}, "sites": [["Ag", "4a", 0, 0, 0], ["Cu", "4c", 0, 0.4708, 0.25], ["S", "4c", 0, 0.8072, 0.25]], "relaxed_in": "r²SCAN", "starting_structure": "a measured one from the Crystallography Open Database"}, "ground_state": {"method": "r²SCAN", "program": "dft", "energy_above_hull_meV_per_atom": 17, "magnetic_order": "none"}, "notes_on_the_results": {"notes": ["The bands are r²SCAN's, corrected by a fit to HSE06's own levels at 80 k-points. Near the edges the fit misses a point that is left out of it by about 9 meV, on average.", "The bands have a gap of 1.04 eV.", "Within 0.3 eV of their top, the valence bands have maxima at Γ (one valley).", "The sums count the calculated bands' states within 1.2 eV of the band edges, with BoltzTraP2's limit on the Fermi function's argument (fd._FD_XMAX) set to 60. For the second set, our script finds the mean squared velocity at each energy in bins of 0.005 meV, on up to eight randomly shifted k-meshes.", "BoltzTraP2 interpolated the bands from 875 k-points that symmetry leaves distinct, and misses further points near the edges by about 1 meV. The crystal's lattice planes lie up to 8.3 Å apart, so each k-point near a band edge was put on a line of 12 across the zone, at right angles to those planes. As a check, the sums were repeated with lines of half as many, and with a Fourier series that is smoother from one line to the next, each time with other random shifts. That changes the given tables of Seebeck coefficients and conductivities by 4% or less, with a coefficient's size taken as at least 86 μV/K and at most 500. Any that it changes by over 5%, or doesn't give, is null, as is an axis's coefficient wherever its conductivity is. So is any mass or power factor that rests on one, or itself changes by over 10%, or whose best doping isn't settled.", "The undoped crystal's own electrons and holes change the coefficient by 10 μV/K or more up to 10¹⁸ per cm³ at 900 K, and the second set's often at heavier doping and lower temperature too. Those values hang on the gap, and on giving electrons and holes the same relaxation time.", "The undoped values hang on the gap, and the coefficient above all on the assumption that electrons and holes have the same relaxation time. At 600 K they hold only for a perfect crystal, since a real one's defects can outnumber so few carriers. At 300 K so few carriers cross the gap that they aren't given.", "The highest power factor is sought among the dopings of 10¹⁷ to 10²¹ per cm³ that give the coefficient the carriers' own sign, and leave the Fermi level within 0.5 eV of the gap. At 300, 600 and 900 K it is still rising at one of those limits. At 300 and 600 K its coefficient is under 100 μV/K in size, so the carriers' own conduction of heat would leave a poor thermoelectric.", "The remaining notes are on the crystal's structure and ground state.", "The crystal's relaxation began in space group Cmc2_1 with 6 atoms in the primitive cell, and ended within 0.03 Å of the higher symmetry of space group Cmcm."]}, "run_times": {"this_property": ["r²SCAN+SOC single point with band energies, 5 runs (6 atoms, 192 k-points): from 16 s (bands at 78 k-points) to 20 s (bands at 127 k-points) on 16 vCPUs (AMD EPYC), summing to 91 s.", "r²SCAN+SOC single point with band energies, 2 runs (6 atoms, 192 k-points): 22 s (bands at 4 k-points) and 26 s (bands at 12 k-points) on 4 vCPUs (AMD EPYC).", "Gaussian-process model of a hybrid's correction to the bands, 4 runs: 1 to 2 s each on 4 vCPUs (AMD EPYC), summing to 7 s.", "HSE06+SOC single point with band energies, 3 runs (6 atoms, 30 k-points, light settings): from 51 s (bands at 20 k-points) to 70 s (bands at 28 k-points) on 16 vCPUs (AMD EPYC), summing to 2.9 min.", "r²SCAN+SOC single point with band energies, 3 runs (6 atoms, 192 k-points): from 57 s (bands at 165 k-points) to 1.7 min (bands at 166 k-points) on 16 vCPUs (Intel Xeon), summing to 3.8 min.", "BoltzTraP2, band interpolation and Boltzmann transport, 3 runs (6 atoms, 6 bands): from 17 s to 22 s (both of those: 875 irreducible k-points) on 4 vCPUs (Intel Xeon), summing to 59 s.", "BoltzTraP2, band interpolation and search for valleys (6 atoms, 6 bands, 385 irreducible k-points): 6 s on 4 vCPUs (Intel Xeon).", "Together these used 2.3 vCPU-hours."]}}